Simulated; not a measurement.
{"formula": "Sr2O(OH)2", "space_group": "P-3m1", "property": "spin–orbit splittings at the band edges", "method": {"name": "r²SCAN with spin–orbit coupling", "program": "dft", "known_error": "In our tests on 11 semiconductors with no atom heavier than tellurium, r²SCAN's split-off energies were typically 5% under the measured ones (in Carrier and Wei, arXiv:cond-mat/0403409), while its gaps are usually too narrow, and its spin splittings have had only one test against measurement (Sakano et al., arXiv:1205.3005)."}, "notes": ["The bands, and so the gap, were made self-consistent with spin–orbit coupling, with no atom moved.", "The crystal has an inversion, which with time reversal keeps every level twofold, so no band's spins are split.", "The remaining notes are on the crystal's structure and ground state.", "The gap in r²SCAN+rVV10 is typically 20 to 30% too narrow, by our tests."], "values": {"r²SCAN_gap_without_the_coupling_eV": 4.07, "r²SCAN_gap_with_the_coupling_eV": 4.05, "valence_top_at": "Γ", "conduction_bottom_at": "Γ", "valence_spin_splitting_meV": 0, "valence_spin_splitting_coefficient_α_eV_Å": 0, "conduction_spin_splitting_meV": 0, "conduction_spin_splitting_coefficient_α_eV_Å": 0}, "structure": {"cell": {"a": 3.733, "c": 8.255}, "sites": [["Sr", "2d", "1/3", "2/3", 0.1781], ["O", "1a", 0, 0, 0], ["O", "2d", "1/3", "2/3", 0.6714], ["H", "2d", "1/3", "2/3", 0.5549]], "relaxed_in": "r²SCAN+rVV10", "starting_structure": "a calculated one, made by putting other elements into a structure from the Materials Project or the Crystallography Open Database and relaxing it with the learned potential PET-OMat"}, "ground_state": {"method": "r²SCAN+rVV10", "program": "dft", "energy_above_hull_meV_per_atom": 47, "magnetic_order": "none"}, "notes_on_the_results": {"notes": ["Without the coupling, neither edge is a threefold level that lies clear of the other bands, so no split-off energy is given."]}, "run_times": {"this_property": ["r²SCAN single point, 2 runs (7 atoms): 5 s (108 k-points) and 7 s (450 k-points) on 4 vCPUs (Intel Xeon).", "r²SCAN single point with band energies, 2 runs (7 atoms, 108 k-points): 5 s (bands at 4 k-points) and 8 s (bands at 99 k-points) on 4 vCPUs (Intel Xeon).", "r²SCAN+SOC single point with band energies (7 atoms, 108 k-points, with a search for the band edges over many further k-points): 6 s on 16 vCPUs (Intel Xeon).", "Together these used 3.3 vCPU-minutes."]}}